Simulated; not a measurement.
{"formula": "C8H12Cl6N6O2Sn", "space_group": "P-1", "property": "orbital make-up of the electronic states", "method": {"name": "r²SCAN+rVV10, with Löwdin's projections of the states", "program": "our DFT code", "known_error": "In our tests on 61 crystals, our DFT code and VASP agreed within 0.05 eV on a centre and 1 point on a share nine times in ten, but another choice of orbitals often changes a share by 10 to 60% of itself, and typically moves a centre by 0.1 eV, or by 0.3 for an early metal's d and 0.7 for a metal's p."}, "notes": ["Our DFT code projects the states on free atoms' orbitals, made orthogonal by Löwdin's method, and our own script averages over energy, so counts and shares are approximate.", "A shell's centre is the mean energy of the middle 80% of its filled states, over all its element's atoms, and its marks are the means around their 10% and 90% points. Its count includes its share of the bonds, so a formally empty shell has one too.", "Energies are from the valence-band top, and states are counted down to −12 eV, or −17 for Sn 5s. A shell may have gaps between its marks, so its centre is a mean and needn't be a level. Weight in a distant band can pull a mark far out, and the centre too.", "The shares of the highest filled and the lowest empty state are means over any states that are degenerate with them. Those within 0.3 eV can differ, since a flatter band nearby can outweigh that state.", "The rest of the states lies in shells that aren't named, such as most elements' outer s, or in no orbital, as between the atoms.", "These states are calculated without spin–orbit coupling, which would split Sn 5p.", "The remaining notes are on the crystal's structure and ground state.", "In a crystal of molecules, the gap in r²SCAN+rVV10 was typically 35 to 45% narrower than by G₀W₀ in our tests."], "caution": "Some of these results are doubtful; see the notes after them.", "structure": {"cell": {"a": 6.862, "b": 6.942, "c": 9.144, "alpha": 100.68, "beta": 98.1, "gamma": 90.96}, "sites": [["Sn", "1a", 0, 0, 0], ["C", "2i", 0.0357, 0.664, 0.4095], ["C", "2i", 0.3309, 0.8149, 0.5616], ["C", "2i", 0.3538, 0.6043, 0.3281], ["C", "2i", 0.4459, 0.7275, 0.4619], ["O", "2i", 0.1419, 0.3715, 0.6088], ["N", "2i", 0.1326, 0.7873, 0.5343], ["N", "2i", 0.1544, 0.5805, 0.3074], ["N", "2i", 0.4548, 0.5117, 0.2265], ["H", "2i", 0.0465, 0.8461, 0.6127], ["H", "2i", 0.0795, 0.4923, 0.2129], ["H", "2i", 0.39, 0.9092, 0.6674], ["H", "2i", 0.3897, 0.419, 0.1323], ["H", "2i", 0.3958, 0.2533, 0.5173], ["H", "2i", 0.3961, 0.4694, 0.7553], ["Cl", "2i", 0.1635, 0.6906, 0.943], ["Cl", "2i", 0.1917, 0.0652, 0.2538], ["Cl", "2i", 0.2615, 0.1674, 0.9105]], "relaxed_in": "r²SCAN+rVV10", "starting_structure": "a measured one from the Crystallography Open Database"}, "values": {"filled_shells": {"Sn 5s": {"electrons_per_atom": 1.0, "centre_eV": -8.19, "lower_mark_eV": -14.9, "upper_mark_eV": -6.2}, "Sn 5p": {"electrons_per_atom": 1.1, "centre_eV": -3.43, "lower_mark_eV": -3.7, "upper_mark_eV": -3.1}, "C 2p": {"electrons_per_atom": 2.3, "centre_eV": -5.57, "lower_mark_eV": -9.5, "upper_mark_eV": -1.5}, "O 2p": {"electrons_per_atom": 4.7, "centre_eV": -3.04, "lower_mark_eV": -6.5, "upper_mark_eV": -0.8}, "N 2p": {"electrons_per_atom": 3.7, "centre_eV": -5.87, "lower_mark_eV": -10.4, "upper_mark_eV": -1.0}, "H 1s": {"electrons_per_atom": 0.5, "centre_eV": -6.9, "lower_mark_eV": -9.9, "upper_mark_eV": -4.2}, "Cl 3p": {"electrons_per_atom": 5.5, "centre_eV": -1.59, "lower_mark_eV": -3.7, "upper_mark_eV": -0.7}}, "shares_within_0.3_eV_of_the_valence_band_top_percent": {"C 2p": 43, "N 2p": 36, "O 2p": 12, "Cl 3p": 8, "the rest": 1}, "shares_within_0.3_eV_of_the_conduction_band_bottom_percent": {"Cl 3p": 47, "Sn 5s": 42, "C 2p": 3, "N 2p": 1, "H 1s": 1, "the rest": 7}, "shares_of_the_highest_filled_state_percent": {"C 2p": 42, "N 2p": 30, "O 2p": 17, "Cl 3p": 10, "the rest": 1}, "shares_of_the_lowest_empty_state_percent": {"Cl 3p": 43, "Sn 5s": 40, "C 2p": 5, "N 2p": 3, "H 1s": 1, "the rest": 8}}, "ground_state": {"method": "r²SCAN+rVV10", "program": "our DFT code", "energy_above_hull_meV_per_atom": 92, "magnetic_order": "none"}, "notes_on_the_results": {"notes": ["What a shell has below the lowest energy that is counted, as in the 2s bands of N, O and F, is left out, so its count can be short. That limit may run through a band here, so the marks and centres of N 2p may depend on it."]}, "run_times": {"this_property": ["Our DFT code, r²SCAN+rVV10 single point with density of states (35 atoms, 48 k-points, 448-point k-mesh for the density of states): 92 s on 16 vCPUs (Intel Xeon)."]}}